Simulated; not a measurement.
{"formula": "BaNbO2N", "space_group": "P4mm", "property": "band gap under pressure", "method": {"name": "r²SCAN, from cells of slightly less and more volume with the shape and atoms relaxed, at 0 K", "program": "dft", "known_error": "In our tests of r²SCAN on nine mostly stiff crystals without moments, the gap's dE/d ln V was on average 1.0 eV from the measured one and its dE/dP 7 meV per GPa, though a soft crystal's error per GPa can be many times that."}, "notes": ["The remaining notes are on the crystal's structure and ground state.", "The gap in r²SCAN is typically 20 to 30% too narrow, by our tests."], "caution": "Some of these results are doubtful; see the notes after them.", "values": {"gap_slope_with_pressure_meV_per_GPa": null, "gap_slope_with_log_volume_eV": null, "least_direct_gap_slope_with_log_volume_eV": 13.1, "hydrostatic_bulk_modulus_GPa": 76.8}, "structure": {"cell": {"a": 4.051, "c": 4.468}, "sites": [["Ba", "1a", 0, 0, 0], ["Nb", "1b", 0.5, 0.5, 0.4876], ["O", "2c", 0.5, 0, 0.5597], ["N", "1b", 0.5, 0.5, 0.0855]], "relaxed_in": "r²SCAN", "starting_structure": "a calculated one from the Open Quantum Materials Database"}, "ground_state": {"method": "r²SCAN", "program": "dft", "energy_above_hull_meV_per_atom": 25, "band_gap_eV": 1.83, "magnetic_order": "none"}, "notes_on_the_results": {"notes": ["With 2% less and more volume (steps of 0.02 in ln V), and the shape and atoms relaxed, the pressure changes by +1.80 and −1.27 GPa, which is a bulk modulus of 76.8 GPa. Each 1% of volume changes a by −0.02% and c by 1.04%.", "The r²SCAN gap changes by −229 meV when squeezed and by +188 meV when stretched. Those make no single slope, as the top of the valence bands moves to another k-point when squeezed. The squeezed side alone gives a dE/d ln V of 11.44 eV and the stretched side 9.38, and neither counts as a result.", "The least direct gap changes by −273 meV when squeezed and by +249 meV when stretched, so its dE/d ln V is 13.06 eV and its dE/dP is −170.1 meV per GPa.", "The remaining notes are on the crystal's structure and ground state.", "The crystal lies 25 meV per atom above another structure of this formula, one from our own calculations in space group Pmc2_1."]}, "run_times": {"this_property": ["r²SCAN relaxation in a fixed cell, 7 runs (5 atoms, 490 k-points): from 19 s (1 step) to 35 s (5 steps) on 4 vCPUs (Intel Xeon), summing to 2.9 min.", "r²SCAN single point with band energies, 3 runs (5 atoms, 128 k-points): from 12 s (bands at 55 k-points) to 13 s (bands at 56 k-points) on 4 vCPUs (Intel Xeon), summing to 38 s.", "Together these used 14 vCPU-minutes."]}}